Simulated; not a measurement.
{"formula": "Ca3Ga2O6", "space_group": "I4/mmm", "property": "barrier to an ion's migration", "of": {"ion": "Ca", "charge": 2, "mechanism": "interstitial", "path": "the easiest"}, "method": {"name": "r²SCAN in a supercell, on paths from nudged elastic bands in the learned potential PET-MAD", "program": "The DFT code, with UPET 0.3.1 and ASE 3.30 for the paths", "known_error": "For insulators' own interstitials we have compared only four barriers with measurements, and plain r²SCAN was 0.2 to 0.4 eV too low for F in three fluorites, and 0.06 for Ag in AgBr."}, "notes": ["The barrier is the least energy, above the lowest form of one isolated interstitial, at which the hops that were found join into an endless path. The energy to make the interstitial, its binding to other defects, and zero-point motion are left out.", "The supercell has 99 atoms and repeats every 11.3 Å, with the crystal's lattice held. The interstitial is made by adding Ca²⁺, against a uniform background charge, so no polaron goes with it.", "The potential's own figures, the hops' lengths and the size corrections come from structures that the learned potential PET-MAD relaxed and DFT didn't. The potential was trained on r²SCAN, and has no notion of charge.", "Each energy has its own size correction, for the strain between the defect and its periodic copies, which the potential finds in a cell of 198 atoms. The nearest copies lie hardly farther off in the larger cell, so it shows only part of the strain.", "The search follows a limited number of forms and hops, and can miss a lower path.", "Fixed settings of the search for hops, unless a run says otherwise: BFGS relaxes the defect's forms to 0.015 eV/Å or for 150 steps, whichever comes first. Each hop is first relaxed halfway along, in up to 5 of the roomiest ways past the atoms in between. Only hops that may bear on a barrier, and a few more, get a band, by one of those ways. Another way gets one only if its middle lies below that band's top, so a lower way can be missed. A band starts with 5 to 9 images between its ends, and has springs of 1 eV/Å² and the improved tangent. FIRE moves it to 0.3 eV/Å or for 25 steps, and then, with its top image climbing and looser limits for the others, to 0.04 eV/Å or for 80 steps. A band that passes a resting place is split there. A top image that hasn't settled is then moved on its own, by BFGS. A hop is given up if its ends relax to other places, if over 0.12 eV/Å is left on its top image, or if an atom jumps over 2.2 Å between images. In a larger cell BFGS relaxes each form and saddle to 0.01 eV/Å or for 110 steps, with a saddle kept from moving along its unstable mode, or along its band if none is found. It counts as lost there if its fastest atom's distance to one of its 4 nearest neighbours changes by over 0.3 Å. Any band still running 120 minutes into the search is stopped, and so is any relaxation at 180 minutes.", "Fixed settings of the denser bands in PET-MAD: up to 12 hops that still have no saddle, and may decide the easiest path or the barrier that was asked for, get such bands from two starts, and keep the lower. Those have 7 to 35 images between their ends, whatever number the run has set, and springs of 5 eV/Å². FIRE moves them whole for up to 250 steps, and only then do their top images climb, by BFGS. They are given up 220 minutes into the search, and in this potential the search's other two limits on time are 180 minutes longer than usual.", "Fixed settings of DFT's correction of a hop: it takes up to 10 quasi-Newton steps, which start from the potential's force constants and move no atom over 0.2 Å. They end once the next is predicted to change the energy by under 0.02 eV, or 0.06 after the last that is allowed, and that change is added. A saddle whose first forces reach 0.15 eV/Å (rms) is also tested by a step off it, if any step is left.", "The remaining notes are on the crystal's structure and ground state.", "The gap in r²SCAN is typically 20 to 30% too narrow, by our tests."], "caution": "Some of these results are doubtful; see the notes after them.", "values": {"barrier_eV": 0.52, "path_crosses_the_crystal": "in the ab plane", "hops_calculated_in_DFT": [{"between": "two like interstitial sites", "atoms_move_by_Å": [2.27, 2.27], "saddle_above_the_lowest_form_eV": 0.52}], "neighbours_of_the_ion_that_moves_farthest": {"at_the_limiting_saddle": "4 O at 2.21 to 2.33 Å and 2 Ga at 2.83 Å", "nearest_other_atom_there": "Ca at 2.74 Å", "nearest_O_there_had_they_not_moved": "2.04 to 2.33 Å", "nearest_O_when_it_is_on_its_lattice_site": "1 at 2.23 Å"}, "size_correction_in_the_barrier_eV": -0.14, "by_the_learned_potential_alone": {"barrier_eV": 0.48, "energies_along_the_limiting_hop_without_size_correction_eV": [0.0, 0.12, 0.38, 0.63, 0.41, 0.43, 0.51, 0.62, 0.29, 0.0], "limiting_hop_bows_by_Å": 0.1}}, "structure": {"cell": {"a": 3.766, "c": 18.958}, "sites": [["Ca", "2a", 0, 0, 0], ["Ca", "4e", 0, 0, 0.1821], ["Ga", "4e", 0, 0, 0.3977], ["O", "4e", 0, 0, 0.2999], ["O", "8g", 0, 0.5, 0.0818]], "relaxed_in": "r²SCAN", "starting_structure": "a calculated one from the Open Quantum Materials Database"}, "ground_state": {"method": "r²SCAN", "program": "dft", "energy_above_hull_meV_per_atom": 68, "magnetic_order": "none"}, "notes_on_the_results": {"notes": ["In PET-MAD the perfect supercell is slightly unstable: relaxed from small random shifts, its atoms end up to 0.31 Å from their sites, and its energy falls by 1.7 meV per atom, or 0.17 eV in all. The hops are those of the distorted supercell, with one of each kind standing for the rest.", "As the potential relaxes it, without DFT, the interstitial is at (0.00, 0.50, 0.25), with 6 O at 2.34 Å, 4 Ga at 3.24 Å and 4 Ca at 2.79 Å (1 atom of O has moved 1.0 Å).", "In the potential, and before any correction for the cell's size, the limiting hop has a resting place on the way, 0.22 eV below the saddle.", "On the potential's interstitial and saddle, r²SCAN found forces of 0.09 eV/Å (rms). Relaxing them in r²SCAN moved atoms by up to 0.09 Å. That took 1 step for the interstitial and 1 step for the saddle.", "Of 4 candidate hops, the potential has a finished band for 2. The search dropped 1 of the 4 beforehand, for lying over about 5 eV halfway or for sliding to another resting place. With no correction for the cell's size, it has the limiting hop's top at 0.63 eV. The lowest hop that this calculation left to the potential is one of 2.65 Å along ⟨110⟩, with its top at 1.09 eV. Those with no finished band include one in which 2 atoms move, by 2.29 and 2.27 Å, whose roughly relaxed middle lies at 2.09 eV.", "No barrier is given for all three directions, since the search in the learned potential failed to reach the saddle of a hop that may decide the barrier, and a second search, in PET-OMat, gave no sound path either.", "In the supercell the potential has 0.63 eV for the saddle that limits its own easiest path, and on the same structures, with no atom moved, a second potential, PET-OMat, has 0.63 eV."]}, "run_times": {"this_property": ["The learned potential PET-MAD, relaxations and nudged elastic bands for an interstitial's hops, then single points of the smaller cell in PET-OMat (100 atoms, at least 2 paths, minima and saddles relaxed again with 199 atoms): 10 min on 16 vCPUs (Intel Xeon).", "The learned potential PET-MAD, finite-difference Hessian to precondition DFT's steps, 2 runs (100 atoms): 2.1 min each on 4 vCPUs (AMD EPYC).", "r²SCAN single point, 4 runs (100 atoms, 1 k-point, charged cell): 19 to 49 s each on 4 vCPUs, summing to 2.5 min.", "Together these used 3.1 vCPU-hours."]}}